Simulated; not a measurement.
{"formula": "RbH", "space_group": "Fm-3m", "property": "relaxed structure and ground state", "method": {"name": "MS2", "program": "VASP 6.6.1", "in_general": "The crystal is relaxed with density functional theory in VASP, a plane-wave PAW code, using MS2, a meta-GGA functional, with spin. DFT starts from a learned potential's guess (PET-MAD or PET-OMat) where that lies near the starting structure, and from the starting structure too where the guess goes far. A few collinear magnetic orders are tried wherever a moment survives, and the relaxation keeps the starting symmetry unless such an order lowers it. All this is at 0 K, for perfectly ordered crystals, without zero-point energy, spin–orbit coupling, a Hubbard U or long-range dispersion forces. VASP gives the energies, forces and stresses, and our own optimiser moves the atoms and the cell, with the stress corrected for the finite cutoff. In our tests, runs on one structure settled in states up to 0.17 eV per atom apart, and volumes were up to 8% too small."}, "values": {"volume_Å3_per_atom": 26.63, "density_g_per_cm3": 2.7, "formation_energy_eV_per_atom": -0.252, "band_gap_eV": 3.35, "least_direct_gap_eV": 3.35, "magnetic_order": "none"}, "structure": {"cell": {"a": 5.973}, "sites": [["Rb", "4a", 0, 0, 0], ["H", "4b", 0.5, 0.5, 0.5]], "relaxed_in": "MS2", "starting_structure": "a measured one, of the deuterated compound, from the Crystallography Open Database", "before_relaxation": {"space_group": "Fm-3m", "cell": {"a": 6.026}, "sites": [["Rb", "4a", 0, 0, 0], ["H", "4b", 0.5, 0.5, 0.5]]}}, "measured": ["Measured at 298 K: a = 6.026 Å (Fahlquist et al., Journal of the American Chemical Society, 2011; COD 4106785). That crystal had deuterium in place of hydrogen. The relaxed volume is 2.6% smaller."], "notes_on_the_results": {"notes": ["Relaxed RbH: space group Fm-3m, 2 atoms in the primitive cell, 26.63 Å³ per atom, 2.70 g/cm³", "Neighbours: Rb has 6 H at 2.99 Å [RbH₆ octahedron]. H has 6 Rb at 2.99 Å.", "Formation energy: −0.252 eV per atom, from bcc Rb (space group Im-3m) and H₂ molecules.", "Magnetism: no moments survive from a start with parallel spins.", "Band gap (MS2): 3.35 eV, direct, at L."]}, "run_times": {"this_calculation": ["VASP, MS2 single point (2 atoms, 5×5×5 k-mesh, spin-polarised, light settings): 24 s on 4 vCPUs (Intel Xeon).", "The learned potential PET-OMat, finite-difference Hessian to precondition DFT's relaxation, 2 runs (2 atoms): 8 to 9 s each on 4 vCPUs.", "VASP, MS2 relaxation, 2 runs (2 atoms, 3 steps): 31 s (5×5×5 k-mesh) and 63 s (7×7×7 k-mesh) on 4 vCPUs (AMD EPYC).", "VASP, MS2 single point with band energies (2 atoms, 6×6×6 k-mesh, bands at 50 k-points): 39 s on 4 vCPUs (Intel Xeon).", "Together these used 12 vCPU-minutes."]}}